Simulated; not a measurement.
{"series": "Loss of iPrCp from M(iPrCp)3 as a radical, in the gas", "what_changes": "the central atom, M", "about": "These values are gathered from the members' own records, and the series may have further members that aren't given here. A pair of members is compared in the methods that have both. The methods disagree on it if two put it in opposite orders, each by more than any stated margin, and it's otherwise too close to tell if one is within that margin. Signs are counted likewise. A percentage is null where the mean size is within the margin. Agreement between methods doesn't show that they're right.", "quantities": [{"quantity": "the reaction's enthalpy at 298 K, in kJ/mol", "methods_and_checks": [{"for": ["Sc(iPrCp)3", "Y(iPrCp)3", "La(iPrCp)3"], "about": "Single points, in Gaussian bases, on PBE0-D3(BJ) structures, with shared vibrational and spin–orbit terms. CCSD(T) is in a triple-zeta basis, with MP2's correction to quadruple zeta. A member may never have been made. The check that follows covers only the members that are marked as within it. On 30 measured transition metals' bond enthalpies (nearly all to F, Cl or methyl, and none of them to Zr or Hf), ωB97M-V is off by a mean of 18 kJ/mol (4.8%), and passes the marks that were set beforehand."}, {"for": ["Al(iPrCp)3", "Ga(iPrCp)3"], "about": "Single points, in Gaussian bases, on PBE0-D3(BJ) structures, with shared vibrational and spin–orbit terms. CCSD(T) is in a triple-zeta basis, with MP2's correction to quadruple zeta. A member may never have been made. The check that follows covers only the members that are marked as within it. On 36 measured main-group bond enthalpies (nearly all to H, halogens or alkyls, and none of them to Ga or In), ωB97M-V is off by a mean of 10 kJ/mol (3.1%), and passes the marks that were set beforehand."}], "members": [{"member": "Sc(iPrCp)3", "ωB97M-V": 301.0, "PBE0-D3(BJ)": 287.3, "r²SCAN-D4": 286.0, "ωB97M(2)": 322.5}, {"member": "Y(iPrCp)3", "ωB97M-V": 410.4, "PBE0-D3(BJ)": 385.4, "r²SCAN-D4": 377.5, "ωB97M(2)": 404.5}, {"member": "La(iPrCp)3", "ωB97M-V": 439.9, "PBE0-D3(BJ)": 406.8, "r²SCAN-D4": 397.7, "ωB97M(2)": 434.2}, {"member": "Al(iPrCp)3", "ωB97M-V": 276.4, "PBE0-D3(BJ)": 263.4, "r²SCAN-D4": 254.7, "ωB97M(2)": 276.7}, {"member": "Ga(iPrCp)3", "note": "In PBE0-D3(BJ), Ga(iPrCp)2 has a rearranged form, with 1 C–Ga bond broken, that is about 15 kJ/mol lower. The values are for the intact form.", "ωB97M-V": 258.8, "PBE0-D3(BJ)": 252.2, "r²SCAN-D4": 239.8, "ωB97M(2)": 267.7}], "agreement": {"margin": 4.0, "all methods": {"on_each_member's_sign": {"agree": 5, "disagree": 0}, "on_each_pair's_order": {"agree": 10, "disagree": 0}}, "PBE0-D3(BJ) against ωB97M-V": {"on_each_member's_sign": {"agree": 5, "disagree": 0}, "on_each_pair's_order": {"agree": 10, "disagree": 0}, "mean_difference": -18.3, "mean_absolute_difference_as_percent_of_the_mean_size": 5.4, "mean_absolute_difference_in_changes_between_members_as_percent_of_their_mean_size": 13.1}, "r²SCAN-D4 against ωB97M-V": {"on_each_member's_sign": {"agree": 5, "disagree": 0}, "on_each_pair's_order": {"agree": 10, "disagree": 0}, "mean_difference": -26.2, "mean_absolute_difference_as_percent_of_the_mean_size": 7.8, "mean_absolute_difference_in_changes_between_members_as_percent_of_their_mean_size": 13.8}, "ωB97M(2) against ωB97M-V": {"on_each_member's_sign": {"agree": 5, "disagree": 0}, "on_each_pair's_order": {"agree": 10, "disagree": 0}, "mean_difference": 3.82, "mean_absolute_difference_as_percent_of_the_mean_size": 2.5, "mean_absolute_difference_in_changes_between_members_as_percent_of_their_mean_size": 14.0}}}]}